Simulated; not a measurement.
{"material": "amorphous Sr₀.₇Y₀.₃O₁.₁₅ on Ge", "family": "amorphous insulators on silicon, germanium and other cubic channels", "design": {"channel": "Ge", "host": "Sr", "guest": "Y", "share": 0.3, "nitrogen": 0}, "what": "one periodic stack of amorphous Sr₀.₇Y₀.₃O₁.₁₅ and Ge(001), with two interfaces", "formula": "Sr42Y18Ge88O85", "method": "A stack is periodic, with two abrupt interfaces on Ge(001), and has no native oxide, interlayer, hydrogen or fixed charge. The insulator has just enough extra anions to take the electrons of the faces' cut bonds. The insulator was melted and quenched between the faces by the learned potential PET-MAD, with every mass set to 25 u, under restraints that keep the channel whole, its back bonds free of anions, the anions apart and the film unpolarised. Then r²SCAN relaxed it for up to about eight steps at one k-point, with the channel's inner planes held, and lined up the two sides by the potentials at their atoms. The insulator's edges are medians over 6 cells of the glass alone, which PET-MAD quenched and r²SCAN relaxed. They are from PBE0 with 1/ε∞ of exact exchange, in one snapshot of PET-MAD's zero-point and 300 K vibrations. The channel's edges are HSE06's at r²SCAN's lattice, with the valence edge raised as spin–orbit coupling raises r²SCAN's. The code is our DFT code, but for the channel's lattice and spin–orbit shift and the glass's ε∞, which are VASP's.", "check_against_measurements": {"summary": "This method failed its check, against internal photoemission from one group on 12 channels and photoemission from seven groups on silicon. Between channels, a change in the insulator's conduction edge over the channel's valence edge was 0.68 eV off (root mean square), where 0.5 was allowed and predicting no change gives 0.70. A change of insulator was 0.69 eV off for electrons, against 0.64, and 0.87 for holes, against 0.92. Without silica, both were about twice as far off as predicting no change. Against internal photoemission, the conduction edges of insulators other than silica lay 0.5 eV too low on silicon, on average, and 0.5 eV too high on germanium. Barriers for holes were 0.7 eV too high on average, and Al₂O₃'s and HfO₂'s on silicon 0.9 to 2.3 eV too high. Nine of the alloy channels weren't compared, SiGe among them. The channel's gap, which the barrier for electrons subtracts, is unchecked, as are the density, the permittivity and the bonds.", "properties": {}}, "caveats": ["The potential feels no long-range field, and it sets where the ions near the interface end up, and so the interface's dipole. Melting eight pairs again in r²SCAN moved their mean barriers by up to 0.7 eV, and the standard errors leave that out.", "A stack has a gap if r²SCAN gives it over 0.3 eV at its one k-point. The others are averaged in, and the mean is unsound if they are the majority.", "By our own rule, a cell is partly crystallised if its cations' strongest Bragg peak is over half a perfect crystal's. Glassy ones have 0.15 to 0.4 of it, and some lie between.", "The hybrid's gaps of these glasses can miss those of real films by about 2 eV either way. Silica's is 9.9 eV against a measured 8.9 (Afanas'ev and Stesmans, 2000)."], "this_stack": {"electron_barrier_ev": 2.236, "hole_barrier_ev": 1.817, "r2scan_gap_at_one_k_point_ev": 0.895}, "mean_of_all_stacks": {"electron_barrier_ev": 2.061, "hole_barrier_ev": 1.992, "percent_with_a_gap": 100.0}, "partly_crystallised": false, "strongest_bragg_peak_of_the_cations": 0.195, "mean_atom_of_the_channel_faces": {"bonds_to_insulator_anions": 2.0, "bonds_to_insulator_cations": 0.0, "bonds_along_the_face": 0.0, "share_with_under_four_bonds": 0.0}, "largest_force_left_ev_angstrom": 0.096, "quench_ps": 13.8, "structure_from_learned_potential": {"lattice_angstrom": [[11.361, 0.0, 0.0], [0.0, 11.361, 0.0], [0.0, 0.0, 37.014]], "sites_fractional": [["Ge", 0.987, 0.9827, 0.3787], ["Ge", 0.2679, 0.2706, 0.379], ["Ge", 0.028, 0.5086, 0.3889], ["Ge", 0.2485, 0.7201, 0.3837], ["Ge", 0.5191, 0.0195, 0.3893], ["Ge", 0.7391, 0.2229, 0.3827], ["Ge", 0.4868, 0.4871, 0.3846], ["Ge", 0.7595, 0.7661, 0.3872], ["Ge", 0.1238, 0.3792, 0.3436], ["Ge", 0.3831, 0.1224, 0.3468], ["Ge", 0.1363, 0.8664, 0.3468], ["Ge", 0.3804, 0.617, 0.343], ["Ge", 0.6285, 0.3721, 0.3481], ["Ge", 0.8737, 0.1209, 0.3417], ["Ge", 0.6205, 0.8764, 0.348], ["Ge", 0.8766, 0.6182, 0.3515], ["Ge", 0.9998, 0.2509, 0.3065], ["Ge", 0.253, 0.0003, 0.3086], ["Ge", 0.9989, 0.7467, 0.3094], ["Ge", 0.2497, 0.5002, 0.3054], ["Ge", 0.5022, 0.2514, 0.3079], ["Ge", 0.7452, 0.9948, 0.3065], ["Ge", 0.5008, 0.7518, 0.3078], ["Ge", 0.7517, 0.4996, 0.3098], ["Ge", 0.125, 0.125, 0.2686], ["Ge", 0.375, 0.375, 0.2686], ["Ge", 0.125, 0.625, 0.2686], ["Ge", 0.375, 0.875, 0.2686], ["Ge", 0.625, 0.125, 0.2686], ["Ge", 0.875, 0.375, 0.2686], ["Ge", 0.625, 0.625, 0.2686], ["Ge", 0.875, 0.875, 0.2686], ["Ge", 0.0, 0.0, 0.2302], ["Ge", 0.25, 0.25, 0.2302], ["Ge", 0.0, 0.5, 0.2302], ["Ge", 0.25, 0.75, 0.2302], ["Ge", 0.5, 0.0, 0.2302], ["Ge", 0.75, 0.25, 0.2302], ["Ge", 0.5, 0.5, 0.2302], ["Ge", 0.75, 0.75, 0.2302], ["Ge", 0.125, 0.375, 0.1918], ["Ge", 0.375, 0.125, 0.1918], ["Ge", 0.125, 0.875, 0.1918], ["Ge", 0.375, 0.625, 0.1918], ["Ge", 0.625, 0.375, 0.1918], ["Ge", 0.875, 0.125, 0.1918], ["Ge", 0.625, 0.875, 0.1918], ["Ge", 0.875, 0.625, 0.1918], ["Ge", 0.0, 0.25, 0.1535], ["Ge", 0.25, 0.0, 0.1535], ["Ge", 0.0, 0.75, 0.1535], ["Ge", 0.25, 0.5, 0.1535], ["Ge", 0.5, 0.25, 0.1535], ["Ge", 0.75, 0.0, 0.1535], ["Ge", 0.5, 0.75, 0.1535], ["Ge", 0.75, 0.5, 0.1535], ["Ge", 0.125, 0.125, 0.1151], ["Ge", 0.375, 0.375, 0.1151], ["Ge", 0.125, 0.625, 0.1151], ["Ge", 0.375, 0.875, 0.1151], ["Ge", 0.625, 0.125, 0.1151], ["Ge", 0.875, 0.375, 0.1151], ["Ge", 0.625, 0.625, 0.1151], ["Ge", 0.875, 0.875, 0.1151], ["Ge", 0.0032, 0.9988, 0.0739], ["Ge", 0.2541, 0.245, 0.0752], ["Ge", 0.0005, 0.5001, 0.0748], ["Ge", 0.2454, 0.7559, 0.0767], ["Ge", 0.5009, 0.0004, 0.0779], ["Ge", 0.7514, 0.2492, 0.0756], ["Ge", 0.5053, 0.4971, 0.0766], ["Ge", 0.7544, 0.7459, 0.0745], ["Ge", 0.1362, 0.3775, 0.0372], ["Ge", 0.379, 0.1155, 0.0372], ["Ge", 0.1286, 0.8756, 0.033], ["Ge", 0.3844, 0.6357, 0.0435], ["Ge", 0.6232, 0.3705, 0.0362], ["Ge", 0.88, 0.128, 0.0362], ["Ge", 0.6253, 0.8787, 0.0401], ["Ge", 0.8748, 0.6198, 0.0329], ["Ge", 0.994, 0.2751, 0.9982], ["Ge", 0.279, 0.981, 0.9945], ["Ge", 0.0294, 0.7209, 0.9953], ["Ge", 0.264, 0.5209, 0.0044], ["Ge", 0.5154, 0.2246, 0.9985], ["Ge", 0.7348, 0.009, 0.0002], ["Ge", 0.4893, 0.7684, 0.003], ["Ge", 0.7559, 0.4767, 0.9946], ["Sr", 0.4569, 0.1337, 0.7154], ["O", 0.1688, 0.9459, 0.5945], ["O", 0.8664, 0.5946, 0.7744], ["Y", 0.1678, 0.8557, 0.8209], ["O", 0.205, 0.2308, 0.4211], ["Sr", 0.4583, 0.6964, 0.8373], ["O", 0.7179, 0.1942, 0.6329], ["O", 0.0863, 0.6674, 0.5855], ["O", 0.4973, 0.6815, 0.7493], ["O", 0.255, 0.47, 0.6339], ["Y", 0.6745, 0.2256, 0.7823], ["Sr", 0.3505, 0.9116, 0.909], ["Sr", 0.8491, 0.6415, 0.6636], ["O", 0.9978, 0.7507, 0.6957], ["O", 0.1454, 0.2438, 0.6866], ["O", 0.0, 0.0354, 0.4242], ["O", 0.779, 0.827, 0.5525], ["O", 0.8757, 0.3746, 0.9814], ["Sr", 0.2296, 0.1154, 0.631], ["O", 0.1367, 0.6179, 0.4014], ["Sr", 0.8127, 0.1859, 0.9439], ["O", 0.3094, 0.565, 0.8181], ["O", 0.6362, 0.2281, 0.7255], ["O", 0.4975, 0.4203, 0.8886], ["O", 0.5744, 0.6975, 0.9707], ["O", 0.3719, 0.3786, 0.3963], ["O", 0.0554, 0.2392, 0.6089], ["Sr", 0.4123, 0.0656, 0.8206], ["O", 0.7216, 0.7758, 0.4339], ["O", 0.632, 0.1247, 0.4019], ["Sr", 0.1331, 0.7804, 0.4652], ["Y", 0.9719, 0.2449, 0.659], ["O", 0.4515, 0.6978, 0.9044], ["Y", 0.5427, 0.1955, 0.5988], ["Sr", 0.3723, 0.3723, 0.8326], ["O", 0.9304, 0.0603, 0.6726], ["Y", 0.8333, 0.6729, 0.8357], ["O", 0.0086, 0.7404, 0.8216], ["O", 0.2512, 0.0438, 0.953], ["Y", 0.5087, 0.5416, 0.9339], ["O", 0.8306, 0.9578, 0.8568], ["Sr", 0.0973, 0.2091, 0.8572], ["O", 0.5003, 0.5575, 0.426], ["O", 0.8839, 0.422, 0.6428], ["O", 0.8182, 0.207, 0.8313], ["Sr", 0.7392, 0.2599, 0.4854], ["Sr", 0.0468, 0.1707, 0.5462], ["O", 0.8062, 0.4693, 0.5139], ["Sr", 0.0042, 0.8536, 0.5557], ["O", 0.8607, 0.9014, 0.7599], ["Y", 0.4903, 0.2184, 0.8998], ["O", 0.3151, 0.3811, 0.7369], ["O", 0.0334, 0.2278, 0.9547], ["Sr", 0.6957, 0.3845, 0.8593], ["O", 0.3836, 0.8631, 0.9791], ["Sr", 0.9139, 0.5396, 0.9194], ["O", 0.5729, 0.4076, 0.5937], ["O", 0.1356, 0.5787, 0.4876], ["Sr", 0.5505, 0.6795, 0.6843], ["O", 0.886, 0.4962, 0.8532], ["Y", 0.4228, 0.5276, 0.6133], ["Sr", 0.175, 0.2354, 0.7542], ["O", 0.9405, 0.8268, 0.4866], ["Sr", 0.2307, 0.3098, 0.9366], ["O", 0.683, 0.2176, 0.8998], ["Sr", 0.3124, 0.9751, 0.5492], ["Y", 0.8979, 0.0372, 0.8033], ["O", 0.8159, 0.7127, 0.8935], ["Sr", 0.6403, 0.8578, 0.7686], ["Y", 0.8447, 0.9353, 0.4527], ["O", 0.5848, 0.9894, 0.5891], ["O", 0.6841, 0.4122, 0.7932], ["O", 0.3615, 0.5235, 0.5557], ["O", 0.3224, 0.0871, 0.7627], ["Sr", 0.2972, 0.4859, 0.4512], ["O", 0.1603, 0.799, 0.7601], ["Sr", 0.0688, 0.461, 0.6068], ["Sr", 0.4896, 0.9256, 0.6485], ["Y", 0.6854, 0.0786, 0.8571], ["O", 0.5702, 0.6856, 0.5115], ["O", 0.0952, 0.4083, 0.5439], ["Sr", 0.3519, 0.8813, 0.7433], ["Y", 0.9912, 0.4486, 0.4978], ["O", 0.7091, 0.5624, 0.7053], ["Sr", 0.7762, 0.6872, 0.5036], ["O", 0.4632, 0.9791, 0.4309], ["O", 0.6413, 0.0385, 0.7989], ["Y", 0.0107, 0.2312, 0.4349], ["O", 0.1247, 0.4759, 0.9029], ["Sr", 0.1093, 0.5377, 0.8406], ["O", 0.6613, 0.2108, 0.5466], ["Sr", 0.8013, 0.9907, 0.624], ["Y", 0.9723, 0.7431, 0.7551], ["Sr", 0.507, 0.7614, 0.4526], ["O", 0.4267, 0.7238, 0.6233], ["O", 0.639, 0.1318, 0.9849], ["O", 0.9625, 0.2582, 0.4883], ["O", 0.0819, 0.0325, 0.8216], ["Sr", 0.2103, 0.7761, 0.6311], ["O", 0.3358, 0.4986, 0.962], ["Y", 0.205, 0.6225, 0.5414], ["Sr", 0.0817, 0.9431, 0.7018], ["O", 0.4518, 0.267, 0.9574], ["Sr", 0.3111, 0.5807, 0.7552], ["O", 0.5566, 0.9419, 0.7116], ["O", 0.8773, 0.875, 0.3923], ["O", 0.2819, 0.928, 0.6769], ["O", 0.6952, 0.786, 0.6426], ["Sr", 0.6543, 0.3672, 0.6745], ["O", 0.4731, 0.4848, 0.6699], ["O", 0.8212, 0.2608, 0.4208], ["O", 0.7844, 0.9656, 0.957], ["O", 0.5437, 0.2324, 0.8348], ["O", 0.869, 0.1775, 0.7611], ["O", 0.4063, 0.3501, 0.4883], ["O", 0.3077, 0.753, 0.4257], ["Sr", 0.2953, 0.3119, 0.5429], ["O", 0.7048, 0.4957, 0.9498], ["O", 0.4282, 0.2123, 0.6558], ["O", 0.2169, 0.8007, 0.5222], ["O", 0.1502, 0.6172, 0.9884], ["Sr", 0.605, 0.7677, 0.5814], ["O", 0.0176, 0.4311, 0.4302], ["O", 0.6594, 0.6942, 0.8119], ["O", 0.1173, 0.3429, 0.8107], ["O", 0.8904, 0.0482, 0.5658], ["Sr", 0.5423, 0.4767, 0.5242], ["Sr", 0.9086, 0.3801, 0.7935], ["O", 0.1796, 0.8168, 0.8808], ["O", 0.0057, 0.7314, 0.9489], ["Sr", 0.7799, 0.3414, 0.5856], ["Sr", 0.7701, 0.059, 0.7146], ["O", 0.7421, 0.0467, 0.4846], ["Sr", 0.9708, 0.8625, 0.8973], ["Y", 0.7235, 0.0182, 0.5423], ["O", 0.302, 0.2192, 0.8775], ["Sr", 0.2171, 0.6498, 0.9233], ["Y", 0.3194, 0.3621, 0.6781], ["O", 0.2311, 0.125, 0.5113], ["O", 0.3613, 0.8657, 0.8143], ["Sr", 0.6603, 0.8199, 0.9206], ["Sr", 0.3593, 0.1585, 0.4633], ["O", 0.3655, 0.1586, 0.5815], ["Y", 0.6721, 0.5697, 0.763], ["O", 0.5206, 0.0173, 0.8863]]}, "structure_after_r2scan": {"lattice_angstrom": [[11.361, 0.0, 0.0], [0.0, 11.361, 0.0], [0.0, 0.0, 37.014]], "sites_fractional": [["Ge", 0.9837, 0.9838, 0.3789], ["Ge", 0.2643, 0.272, 0.3784], ["Ge", 0.025, 0.5072, 0.3872], ["Ge", 0.2439, 0.72, 0.3836], ["Ge", 0.5157, 0.0196, 0.3882], ["Ge", 0.7381, 0.2209, 0.3824], ["Ge", 0.4818, 0.4867, 0.3834], ["Ge", 0.7573, 0.7689, 0.3859], ["Ge", 0.1222, 0.379, 0.3426], ["Ge", 0.3806, 0.1246, 0.3466], ["Ge", 0.1339, 0.869, 0.3475], ["Ge", 0.377, 0.6183, 0.3426], ["Ge", 0.6271, 0.3714, 0.3485], ["Ge", 0.8728, 0.121, 0.3414], ["Ge", 0.6176, 0.8759, 0.3474], ["Ge", 0.8731, 0.6187, 0.3515], ["Ge", 0.999, 0.2499, 0.3058], ["Ge", 0.2523, 0.0001, 0.3081], ["Ge", 0.9982, 0.7471, 0.3095], ["Ge", 0.249, 0.5, 0.3048], ["Ge", 0.5018, 0.2515, 0.3075], ["Ge", 0.7444, 0.9941, 0.3061], ["Ge", 0.4995, 0.7508, 0.3069], ["Ge", 0.7503, 0.4988, 0.3093], ["Ge", 0.125, 0.125, 0.2686], ["Ge", 0.375, 0.375, 0.2686], ["Ge", 0.125, 0.625, 0.2686], ["Ge", 0.375, 0.875, 0.2686], ["Ge", 0.625, 0.125, 0.2686], ["Ge", 0.875, 0.375, 0.2686], ["Ge", 0.625, 0.625, 0.2686], ["Ge", 0.875, 0.875, 0.2686], ["Ge", 0.0, 0.0, 0.2302], ["Ge", 0.25, 0.25, 0.2302], ["Ge", 0.0, 0.5, 0.2302], ["Ge", 0.25, 0.75, 0.2302], ["Ge", 0.5, 0.0, 0.2302], ["Ge", 0.75, 0.25, 0.2302], ["Ge", 0.5, 0.5, 0.2302], ["Ge", 0.75, 0.75, 0.2302], ["Ge", 0.125, 0.375, 0.1918], ["Ge", 0.375, 0.125, 0.1918], ["Ge", 0.125, 0.875, 0.1918], ["Ge", 0.375, 0.625, 0.1918], ["Ge", 0.625, 0.375, 0.1918], ["Ge", 0.875, 0.125, 0.1918], ["Ge", 0.625, 0.875, 0.1918], ["Ge", 0.875, 0.625, 0.1918], ["Ge", 0.0, 0.25, 0.1535], ["Ge", 0.25, 0.0, 0.1535], ["Ge", 0.0, 0.75, 0.1535], ["Ge", 0.25, 0.5, 0.1535], ["Ge", 0.5, 0.25, 0.1535], ["Ge", 0.75, 0.0, 0.1535], ["Ge", 0.5, 0.75, 0.1535], ["Ge", 0.75, 0.5, 0.1535], ["Ge", 0.125, 0.125, 0.1151], ["Ge", 0.375, 0.375, 0.1151], ["Ge", 0.125, 0.625, 0.1151], ["Ge", 0.375, 0.875, 0.1151], ["Ge", 0.625, 0.125, 0.1151], ["Ge", 0.875, 0.375, 0.1151], ["Ge", 0.625, 0.625, 0.1151], ["Ge", 0.875, 0.875, 0.1151], ["Ge", 0.0005, 0.0012, 0.0747], ["Ge", 0.2506, 0.2473, 0.0756], ["Ge", 0.9982, 0.5019, 0.0747], ["Ge", 0.2442, 0.7561, 0.0775], ["Ge", 0.4985, 0.0026, 0.0785], ["Ge", 0.7494, 0.2507, 0.0757], ["Ge", 0.5027, 0.4991, 0.0775], ["Ge", 0.7525, 0.748, 0.0752], ["Ge", 0.1328, 0.379, 0.0368], ["Ge", 0.374, 0.1167, 0.038], ["Ge", 0.1245, 0.8758, 0.0348], ["Ge", 0.3829, 0.6369, 0.0439], ["Ge", 0.6169, 0.3712, 0.037], ["Ge", 0.8768, 0.1293, 0.0361], ["Ge", 0.623, 0.8804, 0.0411], ["Ge", 0.8699, 0.6219, 0.033], ["Ge", 0.9877, 0.2779, 0.998], ["Ge", 0.2727, 0.979, 0.9967], ["Ge", 0.0224, 0.727, 0.9963], ["Ge", 0.2565, 0.5277, 0.0052], ["Ge", 0.5075, 0.2274, 0.9994], ["Ge", 0.7274, 0.0146, 0.0013], ["Ge", 0.4877, 0.7709, 0.0039], ["Ge", 0.7493, 0.4775, 0.9961], ["Sr", 0.4415, 0.1366, 0.7145], ["O", 0.1528, 0.9558, 0.5937], ["O", 0.8547, 0.5967, 0.7767], ["Y", 0.1579, 0.8569, 0.8207], ["O", 0.1983, 0.2305, 0.4196], ["Sr", 0.4432, 0.6986, 0.839], ["O", 0.7, 0.1998, 0.6323], ["O", 0.071, 0.6745, 0.5853], ["O", 0.4863, 0.6822, 0.7503], ["O", 0.2367, 0.48, 0.6353], ["Y", 0.6614, 0.2273, 0.7826], ["Sr", 0.3432, 0.9171, 0.9104], ["Sr", 0.8318, 0.6476, 0.6642], ["O", 0.9714, 0.7608, 0.6982], ["O", 0.1294, 0.2474, 0.6867], ["O", 0.9934, 0.0371, 0.4241], ["O", 0.7632, 0.8341, 0.5523], ["O", 0.8672, 0.3755, 0.9826], ["Sr", 0.2159, 0.123, 0.631], ["O", 0.1327, 0.6161, 0.3996], ["Sr", 0.8038, 0.1895, 0.9433], ["O", 0.2924, 0.5697, 0.8197], ["O", 0.6226, 0.2259, 0.726], ["O", 0.4802, 0.4291, 0.89], ["O", 0.5715, 0.7046, 0.9707], ["O", 0.366, 0.3809, 0.3959], ["O", 0.0399, 0.246, 0.6093], ["Sr", 0.4022, 0.0686, 0.8206], ["O", 0.7141, 0.779, 0.4319], ["O", 0.6349, 0.1172, 0.4004], ["Sr", 0.1229, 0.7864, 0.4655], ["Y", 0.9559, 0.25, 0.6594], ["O", 0.441, 0.706, 0.9062], ["Y", 0.5267, 0.2005, 0.5988], ["Sr", 0.3515, 0.3743, 0.8326], ["O", 0.9133, 0.0656, 0.6731], ["Y", 0.8199, 0.672, 0.8362], ["O", 0.994, 0.748, 0.825], ["O", 0.2355, 0.0353, 0.9555], ["Y", 0.5, 0.5495, 0.9348], ["O", 0.8179, 0.9728, 0.8621], ["Sr", 0.082, 0.2042, 0.8579], ["O", 0.4974, 0.5605, 0.4239], ["O", 0.8684, 0.4256, 0.6436], ["O", 0.803, 0.2138, 0.8324], ["Sr", 0.7322, 0.2644, 0.4861], ["Sr", 0.034, 0.1754, 0.5473], ["O", 0.7972, 0.4737, 0.5133], ["Sr", 0.9905, 0.8604, 0.5554], ["O", 0.8397, 0.9001, 0.7637], ["Y", 0.4751, 0.2272, 0.9004], ["O", 0.2925, 0.3895, 0.7373], ["O", 0.0254, 0.236, 0.9541], ["Sr", 0.6779, 0.3924, 0.8589], ["O", 0.3788, 0.8639, 0.9815], ["Sr", 0.9021, 0.5464, 0.9204], ["O", 0.5566, 0.4126, 0.5941], ["O", 0.125, 0.5841, 0.4863], ["Sr", 0.5354, 0.6816, 0.6855], ["O", 0.8726, 0.4974, 0.8551], ["Y", 0.4068, 0.5315, 0.614], ["Sr", 0.1591, 0.2388, 0.7542], ["O", 0.9276, 0.8315, 0.4857], ["Sr", 0.2169, 0.3285, 0.9352], ["O", 0.668, 0.23, 0.9015], ["Sr", 0.2976, 0.9827, 0.5485], ["Y", 0.8792, 0.0378, 0.8055], ["O", 0.8061, 0.7163, 0.894], ["Sr", 0.6172, 0.8597, 0.7714], ["Y", 0.833, 0.94, 0.4518], ["O", 0.569, 0.9959, 0.5887], ["O", 0.6725, 0.4137, 0.7928], ["O", 0.3459, 0.529, 0.5563], ["O", 0.3084, 0.092, 0.7629], ["Sr", 0.29, 0.4965, 0.4503], ["O", 0.1463, 0.796, 0.7613], ["Sr", 0.0523, 0.4679, 0.6071], ["Sr", 0.4794, 0.9266, 0.6488], ["Y", 0.6711, 0.0906, 0.8589], ["O", 0.5586, 0.6872, 0.5107], ["O", 0.0834, 0.4198, 0.5438], ["Sr", 0.3349, 0.8867, 0.7425], ["Y", 0.9813, 0.454, 0.4971], ["O", 0.6948, 0.5662, 0.7061], ["Sr", 0.7651, 0.6924, 0.5041], ["O", 0.4572, 0.9809, 0.4295], ["O", 0.6299, 0.0419, 0.8014], ["Y", 0.0059, 0.2323, 0.4356], ["O", 0.1127, 0.4909, 0.9047], ["Sr", 0.0946, 0.5414, 0.8418], ["O", 0.6471, 0.2168, 0.5462], ["Sr", 0.7855, 0.9981, 0.6243], ["Y", 0.9568, 0.747, 0.7568], ["Sr", 0.501, 0.7629, 0.452], ["O", 0.4129, 0.7268, 0.6233], ["O", 0.6319, 0.1364, 0.986], ["O", 0.9543, 0.264, 0.4885], ["O", 0.0653, 0.029, 0.8227], ["Sr", 0.2003, 0.7833, 0.629], ["O", 0.3272, 0.5068, 0.9629], ["Y", 0.1884, 0.6249, 0.5413], ["Sr", 0.0651, 0.9481, 0.7005], ["O", 0.4396, 0.2698, 0.9592], ["Sr", 0.2959, 0.5885, 0.7566], ["O", 0.5378, 0.9431, 0.7133], ["O", 0.8753, 0.8753, 0.3916], ["O", 0.2664, 0.932, 0.6765], ["O", 0.6762, 0.7952, 0.6431], ["Sr", 0.6368, 0.369, 0.6748], ["O", 0.4567, 0.4892, 0.6706], ["O", 0.8163, 0.2583, 0.4211], ["O", 0.7733, 0.9717, 0.9581], ["O", 0.528, 0.2392, 0.8362], ["O", 0.8533, 0.1756, 0.7628], ["O", 0.3933, 0.3581, 0.4876], ["O", 0.2997, 0.7486, 0.4264], ["Sr", 0.2805, 0.3183, 0.5418], ["O", 0.6956, 0.4994, 0.9521], ["O", 0.4118, 0.2218, 0.6559], ["O", 0.2013, 0.8055, 0.523], ["O", 0.1433, 0.6246, 0.9898], ["Sr", 0.5896, 0.7743, 0.581], ["O", 0.0099, 0.4315, 0.4284], ["O", 0.6443, 0.6921, 0.814], ["O", 0.1057, 0.3435, 0.8128], ["O", 0.8755, 0.056, 0.5659], ["Sr", 0.529, 0.4801, 0.5257], ["Sr", 0.8955, 0.3792, 0.7954], ["O", 0.1763, 0.8225, 0.8806], ["O", 0.9989, 0.7423, 0.9502], ["Sr", 0.7646, 0.3463, 0.5864], ["Sr", 0.756, 0.0549, 0.7164], ["O", 0.732, 0.05, 0.4847], ["Sr", 0.9651, 0.8638, 0.8948], ["Y", 0.7095, 0.0245, 0.5424], ["O", 0.2856, 0.2267, 0.8789], ["Sr", 0.2091, 0.6617, 0.9244], ["Y", 0.3015, 0.3701, 0.6788], ["O", 0.2171, 0.1318, 0.5095], ["O", 0.3528, 0.8686, 0.8126], ["Sr", 0.6554, 0.8297, 0.92], ["Sr", 0.3511, 0.1647, 0.4629], ["O", 0.3486, 0.1666, 0.5809], ["Y", 0.6605, 0.5727, 0.7637], ["O", 0.5066, 0.0283, 0.8878]]}, "definitions": "The barrier for holes is the channel's valence edge less the insulator's, and that for electrons is the insulator's conduction edge less the channel's. By our own rule, the glass's valence edge passes over one filled level for every 20 anions, which in oxides usually puts it 0.2 to 0.7 eV under the highest, and with nitrogen can put it further. Its conduction edge passes over up to as many empty levels that are spread over fewer than ten atoms.", "run_times": ["r²SCAN and HSE06 on the channel's crystal in our DFT code (8 atoms): 44 s on 16 vCPUs (Intel Xeon).", "melt, quench and vibrations of the glass with PET-MAD, 6 runs (101 atoms): 1,297 to 1,345 s each on 4 vCPUs (AMD EPYC).", "r²SCAN relaxation of the glass in our DFT code, 6 runs (101 atoms): 209 to 614 s each on 16 vCPUs (AMD EPYC, Intel Xeon).", "levels of the glass in our DFT code, once with HSE06 and twice with dielectric-dependent PBE0, 6 runs (101 atoms): 263 to 509 s each on 16 vCPUs (AMD EPYC, Intel Xeon).", "melt and quench of the insulator on the channel with PET-MAD, 10 runs (233 atoms): 493 to 1,026 s each on 16 vCPUs (AMD EPYC, Intel Xeon).", "r²SCAN relaxation of the stack in our DFT code, 10 runs (233 atoms): 293 to 1,273 s each on 16 vCPUs (AMD EPYC, Intel Xeon)."]}